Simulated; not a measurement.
{"series": "Scattering at Zr3Al(111), with roughness on the atoms' scale", "what_changes": "the roughness", "about": "These values are gathered from the members' own records, and the series may have further members that aren't given here. A pair of members is compared in the methods that have both. The methods disagree on it if two put it in opposite orders, each by more than any stated margin, and it's otherwise too close to tell if one is within that margin. Signs are counted likewise. A percentage is null where the mean size is within the margin. Agreement between methods doesn't show that they're right.", "quantities": [{"quantity": "drift_lost", "methods_and_checks": ["Plane-wave PAW DFT in the DFT code gave the probabilities with which the face reflects each Bloch state at the Fermi level of a half-infinite crystal into each other one. Boltzmann's equation then gave what that costs a current along the face, with the crystal's own band velocities and one mean free path for all states. Nothing is fitted. Structures were relaxed in r²SCAN (with rVV10 under a sheet), in cells about 1 nm wide, but for steps and ordered layers. A learned potential first relaxed any defects and roughness, and annealed or melted any cover that was laid at random, which may have ordered. All methods share those structures. Faces and their endings were chosen by their geometry, and not by their energies. drift_lost is 0 for a face that keeps every electron's velocity along it, and 1 for a diffuse one, and it passes 1 where electrons are turned back. One minus it is the specularity that gives a thick film the same resistivity under Fuchs' boundary condition on this crystal's own Fermi surface. That isn't the one that the free-electron formula would fit, nor the share that keeps its wavevector. The added resistivity times the thickness is for one such face on a film that is much thicker than the mean free path, and doesn't depend on that path. Both are means over the current's directions in the face, unless one is named. A point defect's cross-section is the rise in drift_lost over the flat bare face's, times the area for each defect. The atoms are frozen. Left out are roughness on scales beyond the cell, any conduction by surface states or by a covering layer itself, collisions while an electron lingers at the face, and a thin film's own quantised bands. This method missed its lab check. The main method differed from 14 measured rises in resistivity of thin single-crystal films, of 6 elemental metals, by a factor of 1.8 on average (all too low), with a guessed roughness or cover and the other face diffuse. In the one magnet it was over fourfold too low. It differed from 12 measured effects of covering or roughening a face by a factor of 2.0 on average, and on differences between one metal's covers did hardly better than predicting none. Nearly all of those measurements are from one laboratory. No compound has a firm check. Earlier calculations of scattering at faces missed too. For adsorbates in eight small cells, a cutoff of 570 eV, a thicker slab and a denser self-consistent mesh each moved drift_lost by at most 1.5%, four times the summed k-points by at most 3% (but one bare face's by 7%), and a deeper and finer relaxation by at most 6%. Cells 1.5 times as wide moved it by at most 3% for four rough faces and by +13% for an oxidised one, and raised four lone adsorbates' cross-sections by 0 to 23%. A smearing of 0.2 eV can itself change a face's reflections. Quantum wave packets, in tight-binding models fitted to DFT, were run on wide unrelaxed films 4 to 10 nm thick, with a lifetime of 15 fs. Their rise over the bulk's resistivity was the following multiple of this model's for the same finite film: 1.07 to 1.4 for rough Cu(111) and Cu(100), 1.4 to 1.6 for rough Rh(111), 1.6 to 2.4 for rough Mo(100), 0.8 to 0.9 for flat Cu(111), 1.2 to 1.3 for flat Rh(111), and 1.6 to 1.9 for flat Mo(100). On flat Cu(100) they gave a rise of 2 to 4%, where this model gives under 0.5%."], "members": [{"member": "flat and bare"}, {"member": "half of a further layer, on random sites"}, {"member": "half of a further layer, as a strip between two straight steps"}]}]}